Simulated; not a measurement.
{"formula": "Gd6IrO12", "space_group": "R-3", "property": "vacancy", "of": {"defect": "Gd vacancy", "charge": 0}, "method": {"name": "r²SCAN supercell, relaxed in a fixed cell", "program": "dft", "known_error": "In 25 pure metals the vacancy's energy was 0.3 eV from the measured one on average and up to 1.1 eV off, and five vacancies other than O's in compounds with a gap were 0.2 to 1.1 eV too low; no alloy or metallic compound was checked, and of magnetic compounds only two oxides, whose O vacancies were 0.3 and 0.9 eV too high."}, "notes": ["It is in an antiferromagnetic supercell of 76 atoms that repeats every 9.9 Å.", "In the compound the chemical potential of Gd is at most its element's, and wherever it is lower, the vacancy costs less by as much.", "Only the neutral defect was calculated, though in a crystal with a gap a charged one may cost less.", "The values leave out spin–orbit coupling.", "The remaining notes are on the crystal's structure and ground state.", "With spin–orbit coupling a gap in r²SCAN is usually too narrow, so it needn't be nearer the real one than the gap without.", "The magnetic orders were compared without spin–orbit coupling, which is strong on Ir, and can change which is lowest.", "r²SCAN can choose the wrong magnetic order, or give one to a crystal that really has none."], "caution": "The crystal's structure or ground state is in some doubt; see the notes after the results.", "structure": {"cell": {"a": 9.893, "c": 9.455}, "sites": [["Gd", "18f", 0.0447, 0.2558, 0.6452], ["Ir", "3a", 0, 0, 0], ["O", "18f", 0.0345, 0.2247, 0.4019], ["O", "18f", 0.0418, 0.1839, 0.8904]], "relaxed_in": "r²SCAN", "starting_structure": "a guess, made by putting other elements into another crystal's structure, and relaxing or resizing it with learned potentials"}, "values": {"formation_energy_with_its_atom_put_in_its_element_eV": 12.8, "the_same_with_no_atom_moved_eV": 14.48, "element_as": "ferromagnetic hcp Gd (space group P6_3/mmc)", "change_of_net_moment_muB": 6.0}, "ground_state": {"method": "r²SCAN", "program": "dft", "energy_above_hull_meV_per_atom": 0, "magnetic_order": "antiferromagnetic"}, "notes_on_the_results": {"notes": ["Relaxing moves the nearest atoms: 7 O by between 0.67 Å inwards and 0.35 Å outwards. That counts only the distance from the site, and the whole move is up to 1.14 Å. The distances that shorten by 0.4 Å or more, to under 3.6 Å, are 1 O–O from 2.78 to 1.33 Å, 1 Gd–O from 4.49 to 3.41 Å and 2 O–O from 3.81 to 3.09 Å.", "The crystal's gap in r²SCAN is 1.02 eV, and the vacancy leaves 1.0 electrons in it, about 0.3 eV above the valence band, and 1.0 empty states in it, about 0.7 eV above the valence band. Further empty levels lie down to about 0.1 eV under the conduction band, and further filled levels lie up to about 0.2 eV above the valence band.", "A learned potential (PET-OMat) gave DFT its first guess. It also pushed the atoms around this vacancy to look for other minima, and the lowest that it reached in that way led DFT to the form that counts. Such a search can miss a still lower one. Eight further starting structures for DFT had a new bond between two of the vacancy's anions, or one anion moved into the empty site. Those gave no clearly lower form. Also relaxed: the same site from a starting structure with bonded anions, 0.28 eV higher (its largest move is O's 0.68 Å and its shortest new contact is O–O at 1.50 Å); the same site from a starting structure with an anion in the empty site, 0.39 eV higher (its largest move is O's 1.56 Å, its shortest new contact is O–O at 1.31 Å and its highest filled level lies about 0.3 eV above the valence band); the same site from its first guess, 0.46 eV higher (its largest move is O's 0.29 Å); the same site from a starting structure with bonded anions, 0.46 eV higher; the same site from a starting structure with an anion in the empty site, 0.55 eV higher; the same site from a starting structure with an anion in the empty site, 1.66 eV higher; the same site from a starting structure with bonded anions, 2.09 eV higher.", "The remaining notes are on the crystal's structure and ground state.", "The ground state's band edges weren't searched for again with spin–orbit coupling, so its gap with that may be too wide.", "Without a U, the gap in r²SCAN of a compound with moments on an open d shell can be several times too narrow."]}, "run_times": {"this_property": ["The learned potential PET-OMat, relaxations of a supercell with a vacancy (75 atoms, 1 defect position): 80 s on 16 vCPUs (AMD EPYC).", "r²SCAN relaxation in a fixed cell, 11 runs (2×2×2 k-mesh, spin-polarised): from 2.0 min (76 atoms, 6 steps) to 6.9 min (75 atoms, 23 steps) on 16 vCPUs (AMD EPYC), summing to 42 min.", "r²SCAN single point, 6 runs (spin-polarised): from 10 s (38 atoms, 16 k-points) to 1.9 min (75 atoms, 16 k-points) on 16 vCPUs (AMD EPYC), summing to 6.1 min.", "Together these used 13 vCPU-hours.", "Its runs, timed or not, include those on the perfect crystal, but not any shared ones behind its element's energy."]}}